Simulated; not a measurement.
{"material": "amorphous SiO₂/largely crystalline HfO₂ with an oxide layer of 75% Tc and 25% B", "family": "dipole layers between amorphous silica and largely crystalline hafnia", "design": {"dopant": "B", "codopant": "Tc", "share": 75}, "added_cations_1e14_per_cm2": {"B": 1.81, "Tc": 5.44}, "method": "Learned potentials made this structure. NEP89 quenched the two films, and PET-MAD relaxed them, and then, with every mass set to 25 u, melted the middle of the stack at 5000 K, held it at 3200 K for 4.5 ps, cooled it to 1400 K in 9 ps and then to 100 K, and relaxed it. r²SCAN at 500 eV (PAW, Γ point, dipole correction) then relaxed it for up to 12 steps, towards 0.12 eV/Å. Atoms tagged 0 stayed where the potentials put them, and those tagged 2 moved as one body. The undoped stacks' and crystalline oxides' values were calculated beforehand in the DFT code, with the same PAW files. A threshold shift is the vacuum step of a blank, which is the same stack with a layer of HfO₂, less this stack's. In trials with Tc alone, no chain of bonds joined the silica to the hafnia in 8 of 11 cells. The shift of such a cell is that of two separate faces with the oxide between them, and not of a bonded gate stack.", "check_against_measurements": "This method missed its check: for six elements, differences between mean shifts were 0.32 V off, where 0.25 was allowed and predicting no change gives 0.44. That supports a large change's direction, and not its size. The other quantities are unchecked. No measured shift was compared for B. No measured shift was compared for Tc.", "limits": "There is no silicon channel, gate metal or fixed charge, and the layer was put at the interface by hand. The potentials have no explicit long-range electrostatics. PET-MAD's energies favour large dipoles more than r²SCAN's do, so it probably exaggerates differences between layers. The slab's free faces can set its gap. The melt's height is fixed by an assumed volume for each oxide, which the added thickness mostly repeats.", "note": "This is one small glass. Its step scatters from glass to glass by 0.6 to 1.2 V, depending on the layer, so only the mean of many is a prediction. A state's shares are as the DFT code divides it among the atoms, and another division would give other shares.", "zero_of_the_shifts": "The blank only adds HfO₂ to HfO₂, which should shift nothing, yet its vacuum step lies 0.26 ± 0.05 V from that of the stack with no layer, for an unknown cause. So the zero of these shifts is unsure by about that much, and those from the blank were mostly more negative than the measured ones.", "left_out_of_the_mean_because": "the gap was under 0.2 eV", "r2SCAN": {"vacuum_step_hafnia_less_silica_eV": -3.055, "slab_gap_eV": 0.022, "highest_filled_state_shares": {"Si": 0.04, "O": 0.95, "Hf": 0.0, "Tc": 0.0, "B": 0.0}, "lowest_empty_state_shares": {"Si": 0.01, "O": 0.44, "Hf": 0.01, "Tc": 0.53, "B": 0.0}, "threshold_shift_V": 1.223, "largest_force_left_eV_per_angstrom": 0.766, "dopants": {"B": {"effective_coordination_number": 2.97, "oxygen_bond_angstrom": 1.363, "share_of_its_oxygens_on_Si": 0.4, "share_of_its_oxygens_on_Hf": 0.2}, "Tc": {"effective_coordination_number": 4.02, "oxygen_bond_angstrom": 1.784, "share_of_its_oxygens_on_Si": 0.07, "share_of_its_oxygens_on_Hf": 0.59}}, "Si_O_Si_bridges": 43, "oxygens_on_one_Si": 10, "O_O_bonds": 2}, "structure_from_the_learned_potentials": {"cell_angstrom": [10.5, 10.5, 32.0], "elements": "Si O O O O Si O Si O O O O O O O O Si O O O O Si Si O Si Si Si Si O O O O O O O O O Si O O O Si Si O O O Si O Si Si Si Si O O Si O O O O O O O Si Si O O Si Si O Si O O Hf O O O Hf O O Hf O Hf Hf Hf O O O Hf Hf Hf O O O O O O O O O O O Hf O Hf Hf O O O Hf Hf O Hf O Hf O O O O O Hf Hf O O O O O Hf O O O O Hf Hf O Hf O O O O O O O Hf Hf O O O O O O O O Tc O Tc O Tc B O O O O O Tc Tc O O O B O O O Tc O O O", "tags": "11111001100110100000000001110111011111111100100110011011011010110000000121211111112121121212121212212222112111111121222221222111221221112222122211111111111111111111111111111111", "positions_angstrom": [[1.646, 9.734, 11.56], [5.981, 3.329, 12.212], [3.183, 2.654, 19.245], [1.941, 8.145, 11.484], [4.249, 0.282, 10.586], [8.188, 0.898, 7.064], [1.486, 5.811, 5.415], [3.795, 1.044, 11.903], [10.14, 6.827, 11.646], [5.612, 6.841, 7.411], [10.018, 4.666, 8.674], [3.327, 3.42, 12.605], [0.574, 4.742, 15.344], [2.063, 1.444, 8.035], [8.718, 8.883, 10.647], [3.98, 1.221, 6.086], [5.26, 0.381, 6.657], [0.76, 6.857, 7.73], [5.217, 0.581, 8.257], [10.128, 4.132, 6.168], [8.543, 2.496, 7.39], [6.962, 6.324, 8.21], [1.515, 7.2, 6.324], [6.756, 0.891, 6.251], [4.861, 9.972, 9.365], [1.245, 6.686, 11.367], [3.538, 5.087, 12.593], [8.757, 2.017, 14.343], [9.312, 0.175, 6.089], [3.331, 2.583, 11.407], [7.408, 6.826, 11.767], [2.102, 5.779, 12.396], [3.102, 7.544, 6.537], [0.2, 9.962, 12.211], [4.97, 1.173, 13.002], [2.656, 0.076, 12.531], [6.253, 9.378, 9.969], [9.647, 4.048, 15.098], [1.756, 10.296, 10.081], [10.356, 1.574, 9.606], [6.483, 5.606, 9.635], [5.765, 2.43, 13.604], [1.259, 4.335, 6.128], [4.125, 8.691, 8.672], [1.506, 5.898, 9.984], [7.865, 5.227, 7.344], [2.407, 1.551, 6.404], [8.868, 8.483, 13.255], [8.773, 7.727, 11.792], [0.943, 5.465, 8.551], [9.067, 4.085, 7.423], [7.738, 9.158, 9.372], [5.324, 2.311, 17.988], [0.387, 9.993, 7.954], [9.927, 9.672, 13.571], [9.312, 2.576, 15.798], [1.448, 0.438, 5.708], [9.381, 3.383, 13.606], [4.922, 3.028, 14.858], [7.754, 7.709, 8.642], [3.813, 5.297, 14.184], [8.077, 10.421, 8.409], [6.36, 5.672, 11.259], [4.445, 4.468, 15.404], [0.643, 8.482, 5.771], [5.111, 9.277, 6.332], [0.287, 9.986, 6.33], [4.492, 8.036, 7.215], [2.027, 2.975, 5.671], [0.948, 0.635, 8.955], [1.867, 4.512, 7.631], [9.245, 0.546, 14.022], [8.443, 9.663, 25.047], [3.589, 4.471, 16.767], [4.562, 9.656, 26.533], [8.932, 2.654, 22.874], [9.788, 0.828, 22.345], [5.836, 5.241, 15.803], [5.848, 9.848, 22.256], [2.368, 5.972, 21.125], [8.925, 4.971, 20.555], [4.6, 8.044, 22.442], [0.608, 0.901, 26.144], [10.262, 5.036, 18.901], [7.328, 0.914, 24.764], [8.703, 6.085, 22.998], [8.506, 9.629, 22.877], [5.859, 0.909, 26.157], [7.216, 9.429, 20.818], [3.2, 6.147, 25.053], [10.356, 2.261, 20.601], [1.753, 9.649, 26.571], [5.843, 10.451, 19.566], [4.562, 6.15, 26.535], [3.738, 6.097, 22.825], [1.754, 6.146, 26.572], [8.58, 0.455, 20.7], [7.007, 6.162, 26.585], [1.757, 2.648, 26.571], [8.565, 5.159, 15.644], [4.612, 4.406, 24.57], [0.61, 7.9, 26.148], [4.608, 0.904, 24.572], [0.609, 4.399, 26.147], [2.098, 2.774, 21.093], [0.936, 7.052, 15.276], [4.565, 2.658, 26.526], [3.72, 4.296, 21.041], [3.95, 4.587, 18.713], [9.67, 7.821, 22.422], [9.892, 3.249, 18.26], [2.111, 9.859, 21.374], [1.216, 1.073, 17.01], [9.754, 4.432, 22.383], [9.855, 0.913, 24.56], [3.223, 6.247, 19.332], [9.859, 7.908, 24.564], [4.612, 7.899, 24.575], [9.812, 9.663, 26.518], [5.859, 4.409, 26.159], [8.445, 6.162, 25.053], [3.433, 9.782, 22.97], [7.33, 7.911, 24.767], [7.008, 2.66, 26.579], [7.005, 9.66, 26.577], [0.569, 5.992, 17.38], [4.817, 1.091, 22.483], [2.987, 8.02, 21.232], [2.081, 0.899, 24.756], [9.813, 6.157, 26.526], [5.924, 2.746, 23.091], [8.443, 2.663, 25.049], [3.198, 9.65, 25.054], [8.501, 7.792, 20.806], [7.234, 6.194, 20.128], [1.305, 1.161, 22.12], [9.857, 4.411, 24.564], [2.086, 7.898, 24.763], [7.33, 4.416, 24.769], [2.082, 4.398, 24.758], [3.601, 0.142, 18.026], [9.816, 2.659, 26.52], [5.861, 7.906, 26.162], [3.198, 2.651, 25.049], [4.761, 5.725, 11.697], [5.46, 2.184, 20.726], [7.327, 3.47, 17.163], [5.981, 7.553, 21.121], [7.1, 8.32, 18.91], [8.341, 5.917, 18.283], [1.442, 4.495, 19.791], [6.225, 5.024, 21.605], [9.112, 1.913, 19.258], [3.416, 2.675, 22.869], [1.932, 10.25, 17.719], [7.166, 1.984, 14.226], [7.546, 8.664, 17.2], [1.006, 8.366, 15.546], [9.163, 0.634, 18.171], [1.786, 8.764, 16.673], [1.207, 4.187, 22.239], [0.37, 9.414, 22.126], [0.522, 6.623, 21.576], [4.957, 4.216, 22.553], [4.777, 1.386, 19.273], [6.966, 4.405, 12.181], [9.22, 8.703, 16.959], [1.353, 9.964, 19.369], [0.71, 5.935, 16.041], [6.911, 7.338, 16.332], [5.924, 5.291, 18.67], [0.493, 9.32, 14.762], [7.218, 5.094, 16.988], [6.835, 10.086, 16.66], [7.594, 2.564, 19.467], [3.475, 0.794, 20.836]]}, "structure_after_r2SCAN": {"cell_angstrom": [10.5, 10.5, 32.0], "elements": "Si O O O O Si O Si O O O O O O O O Si O O O O Si Si O Si Si Si Si O O O O O O O O O Si O O O Si Si O O O Si O Si Si Si Si O O Si O O O O O O O Si Si O O Si Si O Si O O Hf O O O Hf O O Hf O Hf Hf Hf O O O Hf Hf Hf O O O O O O O O O O O Hf O Hf Hf O O O Hf Hf O Hf O Hf O O O O O Hf Hf O O O O O Hf O O O O Hf Hf O Hf O O O O O O O Hf Hf O O O O O O O O Tc O Tc O Tc B O O O O O Tc Tc O O O B O O O Tc O O O", "tags": "11111001100110100000000001110111011111111100100110011011011010110000000121211111112121121212121212212222112111111121222221222111221221112222122211111111111111111111111111111111", "positions_angstrom": [[1.692, 9.73, 11.576], [6.165, 3.226, 12.041], [3.225, 2.411, 19.17], [2.019, 8.15, 11.472], [4.252, 0.296, 10.585], [8.188, 0.898, 7.064], [1.486, 5.811, 5.415], [3.836, 1.049, 11.921], [10.217, 6.842, 11.614], [5.612, 6.841, 7.411], [10.018, 4.666, 8.674], [3.464, 3.446, 12.651], [0.756, 4.558, 15.372], [2.063, 1.444, 8.035], [8.721, 8.884, 10.656], [3.98, 1.221, 6.086], [5.26, 0.381, 6.657], [0.76, 6.857, 7.73], [5.217, 0.581, 8.257], [10.128, 4.132, 6.168], [8.543, 2.496, 7.39], [6.962, 6.324, 8.21], [1.515, 7.2, 6.324], [6.756, 0.891, 6.251], [4.861, 9.972, 9.365], [1.321, 6.689, 11.342], [3.624, 5.109, 12.59], [8.906, 1.862, 14.352], [9.312, 0.175, 6.089], [3.338, 2.59, 11.464], [7.482, 6.788, 11.753], [2.182, 5.78, 12.373], [3.102, 7.544, 6.537], [0.256, 9.914, 12.259], [5.01, 1.198, 13.02], [2.698, 0.079, 12.543], [6.253, 9.378, 9.973], [9.835, 3.882, 15.089], [1.732, 10.331, 10.111], [10.337, 1.599, 9.55], [6.508, 5.591, 9.619], [5.96, 2.414, 13.478], [1.259, 4.335, 6.128], [4.125, 8.691, 8.672], [1.554, 5.892, 9.965], [7.865, 5.227, 7.344], [2.407, 1.551, 6.404], [8.941, 8.402, 13.27], [8.829, 7.709, 11.777], [0.943, 5.465, 8.551], [9.067, 4.085, 7.423], [7.739, 9.156, 9.374], [5.395, 2.387, 18.041], [0.387, 9.993, 7.954], [10.043, 9.528, 13.629], [9.368, 2.475, 15.831], [1.448, 0.438, 5.708], [9.625, 3.175, 13.615], [5.33, 3.201, 14.747], [7.754, 7.709, 8.642], [3.946, 5.362, 14.167], [8.077, 10.421, 8.409], [6.436, 5.646, 11.236], [4.68, 4.551, 15.33], [0.643, 8.482, 5.771], [5.111, 9.277, 6.332], [0.287, 9.986, 6.33], [4.492, 8.036, 7.215], [2.027, 2.975, 5.671], [0.948, 0.635, 8.955], [1.867, 4.512, 7.631], [9.413, 0.366, 14.235], [8.64, 9.396, 24.914], [3.789, 4.352, 16.656], [4.759, 9.389, 26.4], [9.037, 2.326, 22.803], [9.962, 0.545, 22.213], [5.964, 5.476, 15.846], [6.061, 9.63, 22.179], [2.591, 5.793, 20.972], [8.99, 4.766, 20.513], [4.772, 7.825, 22.318], [0.805, 0.635, 26.011], [10.5, 5.291, 19.08], [7.525, 0.647, 24.63], [9.044, 5.846, 22.865], [8.718, 9.331, 22.706], [6.057, 0.642, 26.024], [7.416, 9.259, 20.708], [3.397, 5.88, 24.92], [10.443, 2.335, 20.659], [1.95, 9.382, 26.438], [6.061, 10.319, 19.468], [4.759, 5.884, 26.401], [3.882, 5.903, 22.723], [1.952, 5.88, 26.438], [8.849, 0.251, 20.54], [7.204, 5.896, 26.452], [1.954, 2.381, 26.437], [8.739, 5.021, 15.561], [4.809, 4.14, 24.436], [0.807, 7.633, 26.015], [4.805, 0.637, 24.439], [0.806, 4.132, 26.014], [2.22, 2.622, 20.971], [1.209, 6.85, 15.252], [4.762, 2.392, 26.393], [3.9, 4.064, 20.964], [4.119, 4.265, 18.582], [9.889, 7.564, 22.179], [10.012, 3.403, 18.326], [2.269, 9.601, 21.15], [1.579, 0.973, 16.808], [9.864, 4.068, 22.245], [10.052, 0.647, 24.427], [3.522, 5.982, 19.264], [10.057, 7.641, 24.431], [4.81, 7.632, 24.442], [10.01, 9.396, 26.385], [6.056, 4.142, 26.026], [8.642, 5.896, 24.92], [3.603, 9.546, 22.822], [7.527, 7.644, 24.634], [7.205, 2.393, 26.446], [7.202, 9.394, 26.443], [0.741, 5.864, 17.357], [4.921, 0.798, 22.316], [3.18, 7.793, 21.101], [2.278, 0.632, 24.623], [10.011, 5.89, 26.393], [6.083, 2.486, 23.02], [8.64, 2.397, 24.915], [3.395, 9.383, 24.921], [8.633, 7.573, 20.673], [7.288, 5.949, 20.077], [1.433, 0.912, 21.824], [10.054, 4.144, 24.43], [2.283, 7.631, 24.63], [7.527, 4.149, 24.635], [2.279, 4.132, 24.624], [3.857, 0.017, 17.908], [10.013, 2.392, 26.387], [6.058, 7.64, 26.028], [3.395, 2.384, 24.916], [4.851, 5.708, 11.69], [5.575, 1.97, 20.718], [7.402, 3.407, 16.994], [6.127, 7.426, 20.954], [7.263, 8.251, 18.751], [8.497, 5.822, 18.232], [1.639, 4.319, 19.66], [6.382, 4.862, 21.536], [9.36, 1.993, 19.171], [3.511, 2.378, 22.761], [2.172, 10.118, 17.548], [7.344, 1.832, 14.033], [8.075, 8.585, 17.187], [1.293, 8.178, 15.494], [9.657, 0.735, 18.116], [2.195, 8.608, 16.489], [1.335, 4.144, 22.11], [0.634, 9.134, 22.128], [0.644, 6.542, 20.817], [5.137, 3.828, 22.404], [4.918, 1.163, 19.142], [7.072, 4.367, 12.115], [9.779, 8.585, 17.41], [1.586, 9.696, 19.193], [0.929, 5.768, 16.027], [7.603, 7.35, 16.101], [6.092, 5.115, 18.583], [0.623, 9.079, 14.763], [7.407, 5.04, 16.9], [7.578, 10.073, 16.585], [7.728, 2.318, 19.332], [3.689, 0.468, 20.668]]}, "run_times": ["melt and quench of 2 cells with the learned potential PET-MAD, 64 runs (176 atoms): 3,810 to 7,221 s each on 4 vCPUs (AMD EPYC).", "r²SCAN relaxation, 127 runs (176 atoms): 197 to 989 s each on 16 vCPUs (AMD EPYC, Intel Xeon).", "HSE06 single point, 3 runs (176 atoms): 1,290 to 1,454 s each on 16 vCPUs (AMD EPYC, Intel Xeon)."]}